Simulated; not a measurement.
{"step": "CH3CHCHC* → CH2CHCHC* + H*", "face": "Rh(211)", "about": "Part of a network of reactions for the thermal atomic layer deposition of Rh on itself. The slab was cut from the crystal at rev-vdW-DF2's lattice (a = 3.811 Å), and is 8.4 Å thick, with its lowest 50% of atoms held. It has (111) terraces three atoms wide, between (100) steps. In rev-vdW-DF2's tests of this slab with Cl, CO and an adatom, a finer k-mesh than the energies' moved an energy of adsorption by up to 0.02 eV (1.3%), a wider cell (where the site was the same) by 0.006 eV (0.4%), and more held layers by 0.03 eV (1.7%), where the percentages are of those energies' mean size. The clean slab has no moment in rev-vdW-DF2, but r²SCAN+rVV10 has a magnetic state that is 2 meV an atom lower, which isn't used.", "method": "Plane-wave PAW DFT in our DFT code. rev-vdW-DF2 made the structures and vibrations, from starts that learned potentials proposed, and r²SCAN+rVV10, optB88-vdW and RPBE are single points on those structures. optB88-vdW is close kin to rev-vdW-DF2, so their agreement shows little, and RPBE has no dispersion, so it binds large fragments too weakly. A star marks what is adsorbed. Each fragment is alone in its cell on a clean face, where a film that grows is crowded and rough. Energies are electronic, with no zero-point energy unless they say so. The slab is Rh72, with its lowest 36 atoms held, in a cell of 1.07 nm² by 25 Å, with a dipole correction. Its k-mesh is 2×2 shifted for structures and 3×3 for energies, which are extrapolated from a Gaussian smearing of 0.2 eV. Each energy had a search for lower electronic states. rev-vdW-DF2's also tested for a magnet, and the other methods have spin only where it found one. Wavenumbers are with the slab held still, so by the reduced mass the stretch of a bond to one of its atoms is too low, by up to about half where that atom is much the lighter. Reactants and products are each at their lowest found, and apart, from runs that aren't among those timed here. Atoms count as bonded within 1.22 times the sum of their covalent radii plus 0.1 Å, and hollows of different stacking aren't told apart.", "search": "The learned potential PET-MAD began 18 scans and 40 guesses with the bonds half made, and refined the lowest, which it also tried at 24 other places. Another learned potential climbed from 32 copies of the lowest tops. DFT tried 3 of the lowest paths, and a lower one may exist. Moves between sites and conformers are taken to be faster than the step. One calculator jumped between all these structures, which is the likely cause of any warning on its trajectory's energy.", "known_errors": ["Against 15 barriers of small molecules on Ru, Rh, Ir and NiAl, derived from measurements (three are those of functionals that match molecular beams, one of them RPBE), the mean absolute error was 0.41 eV (46% of the mean size) in rev-vdW-DF2, 0.50 (55%) in r²SCAN+rVV10, 0.35 (39%) in optB88-vdW and 0.16 (18%) in RPBE. On average rev-vdW-DF2 put the 7 from the gas 0.56 eV (77%) too low, the 5 splittings on the surface 0.29 eV (31%) too low and the 3 recombinations 0.28 eV (22%) too high. In rev-vdW-DF2, 29 differences between them of over 0.2 eV (0.87 on average) were 58% off, and 86% had the right sign. So rev-vdW-DF2 missed our pass mark (0.2 eV and 25%, with differences under 50% off and 85% right in sign). RPBE met it. Trends between faces are barely tested. No measured case had a halogen, a precursor or a large ligand, or was on Mo or a silicide.", "A random 162 steps were searched again on PET-MAD alone, about three times as hard and from another seed. In rev-vdW-DF2 its top was over 0.1 eV lower (about 14% of a typical barrier) in 24, and that much higher in 11. Only 10 of the lower ones were converged saddles that lead to the products, and those were at most 0.5 eV lower.", "As a test of the program alone, VASP made r²SCAN+rVV10 single points on the same structures for 1099 steps of smaller fragments without spin. Its barriers differed from our DFT code's by a mean 0.004 eV (0.6% of their mean size), and by at most 0.03."], "outcome": "The top is a saddle that was converged on DFT's forces, with a negative curvature along its mode. DFT relaxations from its two sides gave the structures before and after it. Those could stop at 0.05 eV/Å, so either may be a shelf and no true minimum.", "top_above_the_reactants_eV": {"rev-vdW-DF2": 0.28, "r²SCAN+rVV10": 0.24, "optB88-vdW": 0.37, "RPBE": 0.51, "range": "0.27 eV, 77% of their mean size (0.13 eV without RPBE)"}, "reaction_energy_eV": {"rev-vdW-DF2": -0.4, "r²SCAN+rVV10": -0.45, "optB88-vdW": -0.38, "RPBE": -0.16, "range": "0.29 eV, 83% of their mean size (0.07 eV without RPBE)", "signs": "agree"}, "rates": {"about": "By transition-state theory, at kT/h over the highest in free energy of the top and the two sides, with no tunnelling, diffusion or count of equivalent paths. Where two fragments meet, a constant is per site, and is to be multiplied by both coverages. The adsorbate's atoms vibrate harmonically on a rigid slab, with imaginary modes and those under 50 cm⁻¹ raised to that, which understates the entropy of what is loosely bound.", "°C": [200, 300, 400], "forward": {"rev-vdW-DF2_zero_point_change_to_the_top_eV": -0.12, "rev-vdW-DF2_prefactor_over_the_top_at_300_°C_per_s": "1.4e+12", "log10_rate_constant_per_s": {"rev-vdW-DF2": [10.3, 10.7, 10.9], "r²SCAN+rVV10": [10.8, 11.1, 11.2], "optB88-vdW": [9.4, 9.9, 10.3], "RPBE": [8.0, 8.7, 9.2], "range": [2.8, 2.4, 2.0], "range_without_RPBE": [1.4, 1.2, 0.9]}}, "backward": {"rev-vdW-DF2_zero_point_change_to_the_top_eV": 0.0, "rev-vdW-DF2_prefactor_over_the_top_at_300_°C_per_s": "6.9e+12", "log10_rate_constant_per_s": {"rev-vdW-DF2": [5.5, 6.8, 7.7], "r²SCAN+rVV10": [5.4, 6.8, 7.7], "optB88-vdW": [4.8, 6.2, 7.2], "RPBE": [5.7, 6.9, 7.8], "range": [0.9, 0.7, 0.6], "range_without_RPBE": [0.7, 0.6, 0.5]}}}, "in_rev-vdW-DF2": {"apart": {"CH3CHCHC*": "C to 3 Rh; C to 2 Rh; C to 1 Rh", "CH2CHCHC*": "C to 3 Rh; C to 1 Rh (×3)", "H*": "H to 2 Rh"}, "along_the_path": {"before": {"eV_against_the_top_on_the_structures_mesh": 0.0, "parting_C6–H8_Å": 1.27, "bonded": "C to 3 Rh; C to 1 Rh (×3); H to 1 Rh"}, "top": {"eV_against_the_top_on_the_structures_mesh": 0.0, "parting_C6–H8_Å": 1.34, "bonded": "C to 3 Rh; C to 1 Rh (×3); H to 2 Rh"}, "after": {"eV_against_the_top_on_the_structures_mesh": -0.48, "parting_C6–H8_Å": 2.63, "bonded": "C to 3 Rh; C to 1 Rh (×2); C to 2 Rh; H to 3 Rh"}}, "at_the_top": {"bonds_to_the_slab_Å": {"C1–Rh(s)": [1.98, 2.01, 2.02], "C2–Rh(s)": [2.22], "C4–Rh(s)": [2.21], "C6–Rh(s)": [2.25], "H8–Rh(s)": [1.78, 1.98]}, "own_bonds_Å": {"C1–C2": 1.45, "C2–H3": 1.1, "C2–C4": 1.46, "C4–H5": 1.09, "C4–C6": 1.47, "C6–H7": 1.1, "C6–H8": 1.34, "C6–H9": 1.1}, "bader_charge_e": -0.35, "bader_charges_e": {"C1": -0.34, "C2": -0.07, "H3": 0.06, "C4": -0.09, "H5": 0.04, "C6": -0.08, "H7": 0.07, "H8": -0.01, "H9": 0.06}, "work_function_eV": {"clean": 5.15, "with_it": 4.47}, "d_band_centre_of_the_bonded_atoms_when_clean_eV": -1.73, "largest_move_of_a_slab_atom_Å": 0.15, "wavenumbers_cm-1": "241i 113 174 284 326 342 394 432 494 616 653 763 864 925 964 1089 1125 1159 1171 1300 1349 1401 1474 2985 2986 3029 3067", "structure_Å": "C1 0.00 0.00 0.11; C2 -0.89 -0.34 1.20; H3 -1.35 0.50 1.74; C4 -0.82 -1.64 1.86; H5 -1.61 -1.85 2.59; C6 0.45 -2.36 2.07; H7 1.36 -1.76 1.95; H8 0.81 -3.36 1.25; H9 0.45 -2.98 2.97; Rh(s) -1.20 0.54 -1.42; Rh(s) 0.90 -1.19 -1.25; Rh(s) 1.24 1.38 -0.58; Rh(s) -2.58 -1.19 0.04; Rh(s) -0.52 -2.99 0.14; Rh(s) 1.61 -4.67 0.00"}}, "run_times": ["a search for a fragment's poses with the learned potential PET-MAD (81 atoms): 482 s on 16 vCPUs (AMD EPYC).", "a search for a step's saddles with the learned potential PET-MAD (81 atoms): 650 s on 16 vCPUs (Intel Xeon).", "rev-vdW-DF2 search for a saddle and its ends in our DFT code, with the learned potential PET-MAD choosing the steps (81 atoms): 708 s on 16 vCPUs (AMD EPYC).", "rev-vdW-DF2 relaxation of a slab in our DFT code (72 atoms): 34 s on 16 vCPUs (AMD EPYC).", "rev-vdW-DF2 single point on a slab in our DFT code, with a search for lower electronic states, 3 runs (72 to 81 atoms): 25 to 388 s each on 16 vCPUs (AMD EPYC).", "r²SCAN+rVV10 single point on a slab in our DFT code, with a search for lower electronic states, 2 runs (72 to 81 atoms): 122 to 196 s each on 16 vCPUs (AMD EPYC).", "optB88-vdW single point on a slab in our DFT code, with a search for lower electronic states, 2 runs (72 to 81 atoms): 38 to 179 s each on 16 vCPUs (AMD EPYC, Intel Xeon).", "RPBE single point on a slab in our DFT code, with a search for lower electronic states, 2 runs (72 to 81 atoms): 29 to 93 s each on 16 vCPUs (AMD EPYC).", "searches for saddles and their ends with a learned potential, and not DFT (81 atoms): 29 s on one shared H100.", "rev-vdW-DF2 force constants of an adsorbate by finite differences in our DFT code, 2 runs (81 atoms): 593 to 704 s each on 16 vCPUs (Intel Xeon)."]}